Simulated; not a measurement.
{"formula": "YInO3", "space_group": "P6_3/mmc", "property": "elastic stiffness", "method": {"name": "r²SCAN, from the stresses under strains of about 1% with the atoms relaxed, at 0 K", "program": "dft", "known_error": "In our tests of r²SCAN on semiconductors and insulators without moments, the bulk modulus was typically 6% from the measured one (167 crystals), and the shear modulus 4%, mostly too high (57)."}, "notes": ["The constants are the independent ones, in Voigt's notation, with x along a and y in the plane of a and b.", "The first three moduli are a polycrystal's, as Hill's means of Reuss's and Voigt's bounds, and they give the sound speeds and the Debye temperature. The hydrostatic bulk modulus is a single crystal's, in the limit of zero pressure. The minimum conductivity is Cahill's estimate of what vibrations alone would carry in the same solid fully disordered, at high temperature, and isn't the crystal's.", "An elastically stable crystal can still have unstable vibrations.", "The remaining notes are on the crystal's structure and ground state.", "The gap in r²SCAN is typically 20 to 30% too narrow, by our tests."], "caution": "The crystal's structure or ground state is in some doubt; see the notes after the results.", "values": {"bulk_modulus_GPa": 159, "shear_modulus_GPa": 63.7, "young_modulus_GPa": 168, "poisson_ratio": 0.32, "elastically_stable": true, "elastic_constants_GPa": {"C11": 251, "C12": 134, "C13": 114, "C33": 213, "C44": 71.7}, "density_g_per_cm3": 5.91, "hydrostatic_bulk_modulus_GPa": 158, "bulk_modulus_bounds_GPa": [158, 160], "shear_modulus_bounds_GPa": [63.3, 64.0], "universal_anisotropy_index": 0.07, "bulk_over_shear_modulus": 2.5, "young_moduli_along_x_y_z_GPa": [163, 163, 146], "linear_compressibilities_along_x_y_z_per_TPa": [1.77, 1.77, 2.79], "longitudinal_sound_speed_km_per_s": 6.42, "transverse_sound_speed_km_per_s": 3.28, "mean_sound_speed_km_per_s": 3.68, "debye_temperature_K": 453, "minimum_lattice_thermal_conductivity_W_per_m_K": 1.2}, "structure": {"cell": {"a": 3.639, "c": 12.33}, "sites": [["Y", "2a", 0, 0, 0], ["In", "2c", "1/3", "2/3", 0.25], ["O", "2b", 0, 0, 0.25], ["O", "4f", "1/3", "2/3", 0.0789]], "relaxed_in": "r²SCAN", "starting_structure": "a calculated one from the Alexandria database"}, "ground_state": {"method": "r²SCAN", "program": "dft", "energy_above_hull_meV_per_atom": 26, "magnetic_order": "none"}, "notes_on_the_results": {"notes": ["The remaining notes are on the crystal's structure and ground state.", "Another structure of this formula, a measured one (COD 4031663) in space group P6_3cm, lies 22 meV per atom below the crystal."]}, "run_times": {"this_property": ["r²SCAN relaxation in a fixed cell for the elastic constants, 2 runs (10 atoms, 192 k-points): 9 s (2 steps) and 11 s (3 steps) on 4 vCPUs (AMD EPYC).", "r²SCAN relaxation in a fixed cell for the elastic constants, 2 runs (10 atoms, 192 k-points, 3 steps): 10 to 11 s each on 16 vCPUs (AMD EPYC).", "Together these used 6.9 vCPU-minutes."]}}